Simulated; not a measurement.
{"formula": "CsKNa2Li12Si4O16", "space_group": "I4/m", "property": "infrared spectrum", "method": {"name": "r²SCAN, from the harmonic vibrations at Γ and the Born charges", "program": "dft", "known_error": "In our tests of r²SCAN on 200 measured infrared and Raman lines of 41 crystals, half of the frequencies were within 1.6% and nine in ten within 7%, soft ones worst, but no intensity was compared with a measurement."}, "notes": ["By symmetry, the optical modes are 14Ag + 15Bg + 11Eg, seen in Raman spectra alone; 12Au + 16Eu, seen in infrared spectra alone; and 10Bu, seen in neither.", "Only a few kinds of bond are examined in naming a mode's motion, so it may also stretch others.", "The lines are at their harmonic, transverse frequencies. Stability away from Γ wasn't calculated. Intensities are areas, averaged over directions and for a mole of the formula as it's written. A relative one has the largest as 100, and is null where symmetry forbids the line. Brackets give the direction of the field that is absorbed. Only the main shares of the kinetic energy are given.", "The remaining notes are on the crystal's structure and ground state.", "The gap in r²SCAN is typically 20 to 30% too narrow, by our tests."], "caution": "Some of these results are doubtful; see the notes after them.", "values": {"infrared_active_lines": 28, "strongest_line_cm-1": 946, "its_intensity_km_per_mol": 2622, "total_intensity_km_per_mol": 18017, "highest_polar_longitudinal_frequency_cm-1": 1009, "lines": [{"frequency_cm-1": 57, "symmetry": "Bu", "relative_intensity": null, "raman_active": false, "kinetic_energy": "Li 54%, O 45%"}, {"frequency_cm-1": 71, "symmetry": "Eu (⊥ c)", "relative_intensity": 6, "raman_active": false, "kinetic_energy": "Cs 76%"}, {"frequency_cm-1": 78, "symmetry": "Au (∥ c)", "relative_intensity": 1, "raman_active": false, "kinetic_energy": "Cs 62%"}, {"frequency_cm-1": 105, "symmetry": "Bg", "relative_intensity": null, "raman_active": true, "kinetic_energy": "O 81%", "motion": "turns SiO₄ groups"}, {"frequency_cm-1": 116, "symmetry": "Eg", "relative_intensity": null, "raman_active": true, "kinetic_energy": "O 53%, Li 27%"}, {"frequency_cm-1": 123, "symmetry": "Ag", "relative_intensity": null, "raman_active": true, "kinetic_energy": "O 61%, Li 38%"}, {"frequency_cm-1": 132, "symmetry": "Eu (⊥ c)", "relative_intensity": 18, "raman_active": false, "kinetic_energy": "K 59%, Li 19%"}, {"frequency_cm-1": 150, "symmetry": "Au (∥ c)", "relative_intensity": 6, "raman_active": false, "kinetic_energy": "Na 77%"}, {"frequency_cm-1": 152, "symmetry": "Ag", "relative_intensity": null, "raman_active": true, "kinetic_energy": "O 57%, Si 31%", "motion": "shifts SiO₄ groups"}, {"frequency_cm-1": 158, "symmetry": "Au (∥ c)", "relative_intensity": 0, "raman_active": false, "kinetic_energy": "Li 68%, K 17%"}, {"frequency_cm-1": 161, "symmetry": "Eu (⊥ c)", "relative_intensity": 2, "raman_active": false, "kinetic_energy": "Na 35%, O 34%"}, {"frequency_cm-1": 162, "symmetry": "Bg", "relative_intensity": null, "raman_active": true, "kinetic_energy": "O 65%, Si 24%", "motion": "shifts SiO₄ groups"}, {"frequency_cm-1": 168, "symmetry": "Eg", "relative_intensity": null, "raman_active": true, "kinetic_energy": "Na 61%, O 22%, Li 15%"}, {"frequency_cm-1": 183, "symmetry": "Eg", "relative_intensity": null, "raman_active": true, "kinetic_energy": "O 40%, Li 24%, Na 22%"}, {"frequency_cm-1": 187, "symmetry": "Bu", "relative_intensity": null, "raman_active": false, "kinetic_energy": "O 85%", "motion": "turns SiO₄ groups"}, {"frequency_cm-1": 193, "symmetry": "Eu (⊥ c)", "relative_intensity": 15, "raman_active": false, "kinetic_energy": "O 40%, K 19%, Na 17%"}, {"frequency_cm-1": 202, "symmetry": "Ag", "relative_intensity": null, "raman_active": true, "kinetic_energy": "O 51%, Li 45%"}, {"frequency_cm-1": 209, "symmetry": "Bg", "relative_intensity": null, "raman_active": true, "kinetic_energy": "Na 85%"}, {"frequency_cm-1": 209, "symmetry": "Eu (⊥ c)", "relative_intensity": 51, "raman_active": false, "kinetic_energy": "O 37%, Li 33%, Na 21%"}, {"frequency_cm-1": 213, "symmetry": "Au (∥ c)", "relative_intensity": 0, "raman_active": false, "kinetic_energy": "K 62%, Li 18%, Cs 16%"}, {"frequency_cm-1": 226, "symmetry": "Bu", "relative_intensity": null, "raman_active": false, "kinetic_energy": "O 57%, Si 38%", "motion": "shifts SiO₄ groups"}, {"frequency_cm-1": 228, "symmetry": "Au (∥ c)", "relative_intensity": 1, "raman_active": false, "kinetic_energy": "O 97%", "motion": "turns SiO₄ groups"}, {"frequency_cm-1": 242, "symmetry": "Eg", "relative_intensity": null, "raman_active": true, "kinetic_energy": "O 80%", "motion": "turns SiO₄ groups"}, {"frequency_cm-1": 244, "symmetry": "Bu", "relative_intensity": null, "raman_active": false, "kinetic_energy": "O 53%, Li 47%"}, {"frequency_cm-1": 249, "symmetry": "Bg", "relative_intensity": null, "raman_active": true, "kinetic_energy": "O 59%, Si 37%", "motion": "shifts SiO₄ groups"}, {"frequency_cm-1": 259, "symmetry": "Eu (⊥ c)", "relative_intensity": 20, "raman_active": false, "kinetic_energy": "O 54%, Li 30%"}, {"frequency_cm-1": 267, "symmetry": "Au (∥ c)", "relative_intensity": 3, "raman_active": false, "kinetic_energy": "O 92%", "motion": "turns SiO₄ groups"}, {"frequency_cm-1": 270, "symmetry": "Eg", "relative_intensity": null, "raman_active": true, "kinetic_energy": "O 54%, Li 40%"}, {"frequency_cm-1": 273, "symmetry": "Ag", "relative_intensity": null, "raman_active": true, "kinetic_energy": "O 54%, Si 37%", "motion": "shifts SiO₄ groups"}, {"frequency_cm-1": 298, "symmetry": "Bg", "relative_intensity": null, "raman_active": true, "kinetic_energy": "Li 79%, O 19%"}, {"frequency_cm-1": 354, "symmetry": "Bu", "relative_intensity": null, "raman_active": false, "kinetic_energy": "O 52%, Li 46%"}, {"frequency_cm-1": 358, "symmetry": "Eu (⊥ c)", "relative_intensity": 16, "raman_active": false, "kinetic_energy": "O 62%, Li 33%"}, {"frequency_cm-1": 370, "symmetry": "Ag", "relative_intensity": null, "raman_active": true, "kinetic_energy": "Li 50%, O 48%"}, {"frequency_cm-1": 383, "symmetry": "Bg", "relative_intensity": null, "raman_active": true, "kinetic_energy": "Li 64%, O 26%"}, {"frequency_cm-1": 383, "symmetry": "Bu", "relative_intensity": null, "raman_active": false, "kinetic_energy": "Li 69%, O 31%"}, {"frequency_cm-1": 385, "symmetry": "Eg", "relative_intensity": null, "raman_active": true, "kinetic_energy": "Li 76%, O 20%"}, {"frequency_cm-1": 391, "symmetry": "Ag", "relative_intensity": null, "raman_active": true, "kinetic_energy": "Li 54%, O 44%"}, {"frequency_cm-1": 404, "symmetry": "Au (∥ c)", "relative_intensity": 40, "raman_active": false, "kinetic_energy": "Li 76%, O 21%"}, {"frequency_cm-1": 408, "symmetry": "Bg", "relative_intensity": null, "raman_active": true, "kinetic_energy": "O 58%, Li 39%"}, {"frequency_cm-1": 410, "symmetry": "Eu (⊥ c)", "relative_intensity": 11, "raman_active": false, "kinetic_energy": "Li 58%, O 39%"}, {"frequency_cm-1": 416, "symmetry": "Au (∥ c)", "relative_intensity": 2, "raman_active": false, "kinetic_energy": "O 64%, Li 36%"}, {"frequency_cm-1": 433, "symmetry": "Eg", "relative_intensity": null, "raman_active": true, "kinetic_energy": "O 70%, Li 28%", "motion": "bends SiO₄ groups"}, {"frequency_cm-1": 445, "symmetry": "Ag", "relative_intensity": null, "raman_active": true, "kinetic_energy": "Li 62%, O 32%"}, {"frequency_cm-1": 452, "symmetry": "Bg", "relative_intensity": null, "raman_active": true, "kinetic_energy": "Li 73%, O 23%"}, {"frequency_cm-1": 454, "symmetry": "Eu (⊥ c)", "relative_intensity": 9, "raman_active": false, "kinetic_energy": "Li 73%, O 21%"}, {"frequency_cm-1": 460, "symmetry": "Au (∥ c)", "relative_intensity": 17, "raman_active": false, "kinetic_energy": "Li 58%, O 30%"}, {"frequency_cm-1": 469, "symmetry": "Bg", "relative_intensity": null, "raman_active": true, "kinetic_energy": "O 58%, Li 23%, Si 19%", "motion": "bends SiO₄ groups"}, {"frequency_cm-1": 477, "symmetry": "Ag", "relative_intensity": null, "raman_active": true, "kinetic_energy": "Li 63%, O 33%"}, {"frequency_cm-1": 480, "symmetry": "Eu (⊥ c)", "relative_intensity": 13, "raman_active": false, "kinetic_energy": "O 51%, Li 25%, Si 24%", "motion": "bends SiO₄ groups"}, {"frequency_cm-1": 487, "symmetry": "Eg", "relative_intensity": null, "raman_active": true, "kinetic_energy": "Li 72%, O 24%"}, {"frequency_cm-1": 490, "symmetry": "Bu", "relative_intensity": null, "raman_active": false, "kinetic_energy": "Li 66%, O 33%"}, {"frequency_cm-1": 514, "symmetry": "Eg", "relative_intensity": null, "raman_active": true, "kinetic_energy": "Li 67%, O 32%"}, {"frequency_cm-1": 521, "symmetry": "Ag", "relative_intensity": null, "raman_active": true, "kinetic_energy": "Li 55%, O 35%"}, {"frequency_cm-1": 527, "symmetry": "Eu (⊥ c)", "relative_intensity": 48, "raman_active": false, "kinetic_energy": "Li 52%, O 38%"}, {"frequency_cm-1": 532, "symmetry": "Bg", "relative_intensity": null, "raman_active": true, "kinetic_energy": "Li 76%, O 22%"}, {"frequency_cm-1": 539, "symmetry": "Bu", "relative_intensity": null, "raman_active": false, "kinetic_energy": "Li 63%, O 37%"}, {"frequency_cm-1": 543, "symmetry": "Au (∥ c)", "relative_intensity": 59, "raman_active": false, "kinetic_energy": "Li 57%, O 41%"}, {"frequency_cm-1": 560, "symmetry": "Au (∥ c)", "relative_intensity": 0, "raman_active": false, "kinetic_energy": "Li 51%, O 41%"}, {"frequency_cm-1": 566, "symmetry": "Eu (⊥ c)", "relative_intensity": 57, "raman_active": false, "kinetic_energy": "Li 65%, O 30%"}, {"frequency_cm-1": 575, "symmetry": "Bg", "relative_intensity": null, "raman_active": true, "kinetic_energy": "Li 63%, O 31%"}, {"frequency_cm-1": 581, "symmetry": "Ag", "relative_intensity": null, "raman_active": true, "kinetic_energy": "Li 58%, O 32%"}, {"frequency_cm-1": 582, "symmetry": "Eu (⊥ c)", "relative_intensity": 0, "raman_active": false, "kinetic_energy": "Li 66%, O 26%"}, {"frequency_cm-1": 592, "symmetry": "Eg", "relative_intensity": null, "raman_active": true, "kinetic_energy": "O 55%, Li 37%", "motion": "bends SiO₄ groups"}, {"frequency_cm-1": 599, "symmetry": "Bg", "relative_intensity": null, "raman_active": true, "kinetic_energy": "Li 49%, O 44%"}, {"frequency_cm-1": 603, "symmetry": "Bu", "relative_intensity": null, "raman_active": false, "kinetic_energy": "O 55%, Li 35%", "motion": "bends SiO₄ groups"}, {"frequency_cm-1": 619, "symmetry": "Ag", "relative_intensity": null, "raman_active": true, "kinetic_energy": "Li 50%, O 45%"}, {"frequency_cm-1": 833, "symmetry": "Ag", "relative_intensity": null, "raman_active": true, "kinetic_energy": "O 98%", "motion": "stretches Si–O symmetrically"}, {"frequency_cm-1": 835, "symmetry": "Bg", "relative_intensity": null, "raman_active": true, "kinetic_energy": "O 93%", "motion": "stretches Si–O symmetrically"}, {"frequency_cm-1": 842, "symmetry": "Eu (⊥ c)", "relative_intensity": 3, "raman_active": false, "kinetic_energy": "O 93%", "motion": "stretches Si–O symmetrically"}, {"frequency_cm-1": 887, "symmetry": "Ag", "relative_intensity": null, "raman_active": true, "kinetic_energy": "O 57%, Si 41%", "motion": "stretches Si–O antisymmetrically"}, {"frequency_cm-1": 889, "symmetry": "Eu (⊥ c)", "relative_intensity": 89, "raman_active": false, "kinetic_energy": "O 56%, Si 42%", "motion": "stretches Si–O antisymmetrically"}, {"frequency_cm-1": 897, "symmetry": "Bu", "relative_intensity": null, "raman_active": false, "kinetic_energy": "O 52%, Si 48%", "motion": "stretches Si–O antisymmetrically"}, {"frequency_cm-1": 913, "symmetry": "Au (∥ c)", "relative_intensity": 99, "raman_active": false, "kinetic_energy": "O 51%, Si 48%", "motion": "stretches Si–O antisymmetrically"}, {"frequency_cm-1": 913, "symmetry": "Bg", "relative_intensity": null, "raman_active": true, "kinetic_energy": "O 53%, Si 46%", "motion": "stretches Si–O antisymmetrically"}, {"frequency_cm-1": 915, "symmetry": "Eg", "relative_intensity": null, "raman_active": true, "kinetic_energy": "O 51%, Si 48%", "motion": "stretches Si–O antisymmetrically"}, {"frequency_cm-1": 915, "symmetry": "Ag", "relative_intensity": null, "raman_active": true, "kinetic_energy": "O 52%, Si 47%", "motion": "stretches Si–O antisymmetrically"}, {"frequency_cm-1": 931, "symmetry": "Bg", "relative_intensity": null, "raman_active": true, "kinetic_energy": "O 58%, Si 40%", "motion": "stretches Si–O antisymmetrically"}, {"frequency_cm-1": 946, "symmetry": "Eu (⊥ c)", "relative_intensity": 100, "raman_active": false, "kinetic_energy": "O 55%, Si 44%", "motion": "stretches Si–O antisymmetrically"}]}, "structure": {"cell": {"a": 10.995, "c": 6.363}, "sites": [["Cs", "2a", 0, 0, 0], ["K", "2b", 0, 0, 0.5], ["Na", "4d", 0, 0.5, 0.25], ["Li", "8h", 0.0747, 0.289, 0], ["Li", "16i", 0.1135, 0.7572, 0.2585], ["Si", "8h", 0.2142, 0.5789, 0], ["O", "8h", 0.0979, 0.6716, 0], ["O", "8h", 0.1626, 0.4383, 0], ["O", "16i", 0.0956, 0.2058, 0.2846]], "relaxed_in": "r²SCAN", "starting_structure": "a calculated one from the Materials Project"}, "ground_state": {"method": "r²SCAN", "program": "dft", "energy_above_hull_meV_per_atom": 0, "magnetic_order": "none"}, "notes_on_the_results": {"notes": ["The second strongest line, at 913 cm⁻¹, is 99% as strong as the strongest, so a small error could make them change places.", "The Born charges, as means over directions and each element's atoms, are 1.44 for Cs, 1.15 for K, 1.07 for Na, 1.01 for Li, 2.72 for Si and −1.74 for O. A line's dipole needn't follow from the mean Born charges, since their principal values run from −2.30 to −1.36 for O."]}, "run_times": {"this_property": ["r²SCAN DFPT Γ-point phonons, permittivity and Born charges with their ground state (36 atoms, 32 k-points, further k-points of its own for the field's response): 69 s on 16 vCPUs (AMD EPYC)."]}}